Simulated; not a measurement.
{"formula": "Cs3Sn2I2Br5", "space_group": "I4/mmm", "property": "Mössbauer parameters", "of": {"nucleus": "119Sn"}, "method": {"name": "r²SCAN+rVV10", "program": "dft", "known_error": "In our tests its isomer shifts missed 27 measured ones by 0.12 mm/s on average, and its splittings were typically a quarter off, and too large for tin(II)."}, "notes": ["The parameters are for atoms at rest. Velocities are for the γ ray of 23.87 keV. The splitting has the sign of eQVzz, for the excited level's tabulated quadrupole moment Q of −132 mb (Stone, IAEA, INDC(NDS)-0833, 2021).", "The isomer shift is against CaSnO₃ or SnO₂, from the density at the nucleus by a straight line that is fitted to the measured shifts of 27 sites. How well it ranks similar crystals hasn't been tested.", "Spin–orbit coupling is left out, which can move the gradients at and beside Sn and I. In our tests it moved some heavy elements' by next to nothing, and Bi's in Bi₂Se₃ by over half.", "The remaining notes are on the crystal's structure and ground state.", "With spin–orbit coupling a gap in r²SCAN+rVV10 is usually too narrow, so it needn't be nearer the real one than the gap without."], "caution": "The crystal's structure or ground state is in some doubt; see the notes after the results.", "values": {"sites": {"Sn": {"isomer_shift_mm_per_s": 4.02, "quadrupole_splitting_mm_per_s": 0.15, "Vzz_1e21_V_per_m2": -1.87, "asymmetry": 0, "Vzz_axis": "along c (along its bonds to Br and I)"}}}, "structure": {"cell": {"a": 5.773, "c": 30.253}, "sites": [["Cs", "2a", 0, 0, 0], ["Cs", "4e", 0, 0, 0.1744], ["Sn", "4e", 0, 0, 0.4033], ["I", "4e", 0, 0, 0.3002], ["Br", "2b", 0, 0, 0.5], ["Br", "8g", 0, 0.5, 0.0918]], "relaxed_in": "r²SCAN+rVV10", "starting_structure": "a calculated one from the Alexandria database"}, "ground_state": {"method": "r²SCAN+rVV10", "program": "dft", "energy_above_hull_meV_per_atom": 0, "magnetic_order": "none"}, "notes_on_the_results": {"notes": ["By Löwdin's projections, Sn's valence shell holds 1.90 s and 1.58 p electrons, of which the p orbital along the axis of Vzz holds 0.55 electrons, and the two across it 0.51 each on average. These counts move charge from anions to cations, so they compare only between sites with like neighbours, and to about 0.03 electron. In our tests an imbalance of under 0.2 electron followed the gradient poorly. In a few test crystals an s electron was worth about +3.6 mm/s of shift, and a p electron −0.4.", "The remaining notes are on the crystal's structure and ground state.", "At its size, the gap in r²SCAN+rVV10 is typically 20 to 40% too narrow, by our tests, and can be under half the real one."]}, "run_times": {"this_property": ["r²SCAN+rVV10 single point with electric field gradients (12 atoms, 100 k-points): 32 s on 4 vCPUs (Intel Xeon).", "r²SCAN+rVV10 single point (12 atoms, 100 k-points): 38 s on 4 vCPUs (Intel Xeon).", "Together these used 4.7 vCPU-minutes."]}}